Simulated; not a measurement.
{"formula": "Ca3Pt6SiB2", "space_group": "R-3m", "property": "electric field gradients and quadrupole couplings", "method": {"name": "r²SCAN", "program": "dft", "known_error": "These runs use's own PAW data, which differ from the ground state's."}, "notes": ["The gradients are for atoms at rest. Vzz is the tensor's principal value of largest size. A coupling is the size of eQVzz/h, for the isotope's tabulated quadrupole moment Q (Stone, IAEA, INDC(NDS)-0833, 2021). A site's number counts its element's sites in the structure's order.", "Spin–orbit coupling is left out, which can move the gradients at and beside Pt. In our tests it moved some heavy elements' by next to nothing, and Bi's in Bi₂Se₃ by over half.", "We haven't compared a gradient at Pt with measurement, so the known error doesn't cover it."], "caution": "Some of these results are doubtful; see the notes after them.", "structure": {"cell": {"a": 5.539, "c": 21.751}, "sites": [["Ca", "3a", 0, 0, 0], ["Ca", "6c", 0, 0, 0.1433], ["Pt", "18h", 0.1654, 0.8346, 0.4028], ["Si", "3b", 0, 0, 0.5], ["B", "6c", 0, 0, 0.3303]], "relaxed_in": "r²SCAN", "starting_structure": "a calculated one, made by putting other elements into a structure from the Materials Project or the Crystallography Open Database and relaxing it with the learned potential PET-OMat"}, "values": {"sites": {"Ca1": {"Vzz_1e21_V_per_m2": 3.45, "asymmetry": 0.0, "isotope": "43Ca", "quadrupole_coupling_size_MHz": 3.4, "highest_NQR_line_MHz": 0.729}, "Ca2": {"Vzz_1e21_V_per_m2": -0.82, "asymmetry": 0.0, "isotope": "43Ca", "quadrupole_coupling_size_MHz": 0.808, "highest_NQR_line_MHz": 0.173}, "Pt": {"Vzz_1e21_V_per_m2": -10.2, "asymmetry": 0.71, "Vzz_axis": "at right angles to c"}, "Si": {"Vzz_1e21_V_per_m2": 0.04}, "B": {"Vzz_1e21_V_per_m2": -0.07, "asymmetry": 0.0, "isotope": "11B", "quadrupole_coupling_size_MHz": 0.065, "highest_NQR_line_MHz": 0.032}}}, "ground_state": {"method": "r²SCAN", "program": "dft", "energy_above_hull_meV_per_atom": 47, "magnetic_order": "none"}, "notes_on_the_results": {"notes": ["By Löwdin's projections in the DFT code, Pt's d orbitals hold 8.90 electrons, and dxy + dx²−y² − (dxz + dyz)/2 − dz² is +0.17, with z along the axis of Vzz. These counts move charge from anions to cations, so they compare only between sites with like neighbours, and to about 0.03 electron. A positive imbalance makes Vzz more positive, but uneven p orbitals, which aren't counted, often outweigh it.", "The gradient at Pt is what is left of large parts that cancel.", "At Ca1, Ca2, Si and B, a coarser mesh of k-points may change the gradient by up to a quarter, or by 0.04 × 10²¹ V/m² where it is small.", "At Si the asymmetry comes out as 0.00. Only Vzz is given as a value, and it shows only that the gradient is near zero, since in a metal so small a one may be mostly the k-mesh's noise."]}, "run_times": {"this_property": ["r²SCAN single point with electric field gradients (12 atoms, 1,323 k-points): 59 s on 4 vCPUs (Intel Xeon).", "r²SCAN single point with electric field gradients on a coarser k-mesh as a check (12 atoms, 500 k-points): 82 s on 4 vCPUs (Intel Xeon).", "r²SCAN single point (12 atoms, 500 k-points): 23 s on 4 vCPUs (AMD EPYC).", "Together these used 11 vCPU-minutes."]}}